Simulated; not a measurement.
{"formula": "Rh2TaGa", "space_group": "I4/mmm", "property": "optical response and colour of a metal", "method": {"name": "r²SCAN", "program": "dft", "known_error": "In our tests on 21 metals, its reflectance near 633 nm missed the measured one by 4 percentage points in the median, but by 19 to 28 in copper, TiN and AuAl₂, and in an earlier test by 38 in VN."}, "notes": ["The spectrum is that of independent particles, without local fields or spin–orbit coupling. The free electrons' damping isn't calculated, but taken as 0.1 eV. The transitions between bands are smeared by 0.1 eV, and their lifetimes, which would smooth peaks and dips, are left out.", "A reflectance is a flat surface's at normal incidence, and the colour is that of its mirror reflection in daylight. They and ε are means over polarisations. The film is free-standing and has that mean ε, and the sunlight is AM1.5G. The sphere is far smaller than the wavelength, and a value for a range is a mean over photon energy. The dip is the lowest clear local minimum from 390 to 750 nm, and its place is only rough.", "The lowest plasmon is taken as the first energy at which ε₁ rises through zero with an ε₂ under 2, or under 5 if that zero is sharp. The strongest peak of energy loss can lie far higher. Over 8 eV ε₁ often grazes zero, so the plasmon can be many eV wide, and another zero could have counted. Its energy hasn't been tested against measurement."], "values": {"unscreened_plasma_energy_of_free_electrons_eV": 3.09, "least_unscreened_plasma_energy_over_polarisations_eV": 1.96, "polarisation_of_plasmon_and_onset": "along c", "lowest_plasmon_eV": 17.7, "interband_onset_eV": null, "reflectance_percent": {"450 nm": 54, "550 nm": 52, "633 nm": 50, "650 nm": 50}, "permittivity_at_633_nm": {"ε1": 16, "ε2": 21}, "dip_in_reflectance": {"wavelength_nm": 700, "reflectance_percent": 49}, "interband_ε2": {"0.5 eV": 42, "0.75 eV": 33, "1 eV": 26, "1.25 eV": 20, "1.5 eV": 20, "2 eV": 22, "3 eV": 23, "5 eV": 16}, "colour_CIELAB": {"L*": 77, "a*": -1, "b*": -1, "C*": 2}, "sunlight_absorbed_by_an_opaque_piece_percent": 47, "daylight_through_a_10_nm_film_percent": 18, "width_of_hyperbolic_range_eV": 0.0, "absorption_of_a_small_sphere_in_water_um2_per_um3": {"400 to 700 nm": 8.0, "700 to 1350 nm": 4.2}, "mean_interband_ε2_from_800_to_2500_nm": 27}, "structure": {"cell": {"a": 4.004, "c": 7.315}, "sites": [["Rh", "4d", 0, 0.5, 0.25], ["Ta", "2a", 0, 0, 0], ["Ga", "2b", 0, 0, 0.5]], "relaxed_in": "r²SCAN", "starting_structure": "a calculated one from the Open Quantum Materials Database"}, "ground_state": {"method": "r²SCAN", "program": "dft", "energy_above_hull_meV_per_atom": 0, "magnetic_order": "none"}, "notes_on_the_results": {"notes": ["The free electrons' plasma energy is 3.09 eV (2.0 across c and 4.6 along c). The plasmon is given for light polarised along c, where the crystal conducts best. That polarisation's ε₁ first rises through zero at 1.12 eV, but with an ε₂ of 20 that is too damped to count as a plasmon. The lowest zero that is sharp, or has little loss, is the plasmon at 17.70 eV.", "Up to 8 eV, the mean ε₂ of the transitions between bands has a local peak of 28 at 2.8 eV. For light polarised along c, the ε₂ of the transitions between bands is already over 1 at 0.3 eV, the lowest energy that is looked at, so no onset is given. A clear window, in which it stays under 1 just above the plasmon, is looked for only where the plasmon lies under 5 eV.", "The absorption of a small sphere of it in water has no strong, clear peak between 0.5 and 5 eV, but rises to 34 μm² per μm³ by 5 eV. The sphere's plasmon needs ε₁ near −3.5 and a small ε₂.", "From 0.3 eV, the lowest energy that is looked at, to 1.11 eV, ε₁ is negative for one polarisation and positive for another, and that is the widest of several such stretches. But to count as hyperbolic it has to be larger in size than ε₂ in both, and no such range is 0.05 eV wide. Within that stretch it comes nearest at 0.48 eV, where ε is 24 + 37i across c and −53 + 81i along c."]}, "run_times": {"this_property": ["r²SCAN single point with independent-particle optics (4 atoms, 972 k-points, 34 empty bands, k·p interpolation between the k-points): 7.5 min on 4 vCPUs (AMD EPYC)."]}}